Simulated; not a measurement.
{"formula": "C15H12N4O2", "space_group": "P-1", "property": "electric field gradients and quadrupole couplings", "method": {"name": "r²SCAN+rVV10", "program": "dft", "known_error": "In our tests on 74 crystals, 83 quadrupole couplings of various elements lay typically 10% from the measured ones, and within 25% four times in five, though small ones can be far off."}, "notes": ["The gradients are for atoms at rest. Vzz is the tensor's principal value of largest size. A coupling is the size of eQVzz/h, for the isotope's tabulated quadrupole moment Q (Stone, IAEA, INDC(NDS)-0833, 2021). A site's number counts its element's sites in the structure's order.", "Our tests had no ²H, and no ¹⁴N in a molecule. Where water or a CH₃, NH₃ or NH₄ group turns, a measured coupling is an average, and can be far smaller.", "The remaining notes are on the crystal's structure and ground state.", "In a crystal of molecules, the gap in r²SCAN+rVV10 was typically 35 to 45% narrower than by G₀W₀ in our tests."], "caution": "Some of these results are doubtful; see the notes after them.", "structure": {"cell": {"a": 6.684, "b": 7.691, "c": 12.834, "alpha": 85.12, "beta": 78.85, "gamma": 83.23}, "sites": [["C", "2i", 0.0267, 0.1104, 0.349], ["C", "2i", 0.0382, 0.2737, 0.5006], ["C", "2i", 0.0704, 0.7888, 0.5674], ["C", "2i", 0.2162, 0.489, 0.2028], ["C", "2i", 0.2403, 0.072, 0.3305], ["C", "2i", 0.2514, 0.2337, 0.4826], ["C", "2i", 0.2428, 0.775, 0.9586], ["C", "2i", 0.2423, 0.6931, 0.8662], ["C", "2i", 0.2903, 0.9401, 0.1571], ["C", "2i", 0.3521, 0.1336, 0.3984], ["C", "2i", 0.3693, 0.2966, 0.5499], ["C", "2i", 0.3959, 0.3182, 0.0564], ["C", "2i", 0.4002, 0.3991, 0.149], ["C", "2i", 0.4244, 0.769, 0.9987], ["C", "2i", 0.4183, 0.6044, 0.8112], ["H", "2i", 0.0385, 0.6498, 0.4335], ["H", "2i", 0.062, 0.9398, 0.7014], ["H", "2i", 0.1111, 0.0929, 0.8345], ["H", "2i", 0.1031, 0.8433, 0.9992], ["H", "2i", 0.1002, 0.7001, 0.8367], ["H", "2i", 0.1599, 0.267, 0.7738], ["H", "2i", 0.2353, 0.7583, 0.554], ["H", "2i", 0.2539, 0.3242, 0.0266], ["H", "2i", 0.4184, 0.5392, 0.7397], ["H", "2i", 0.422, 0.184, 0.8833], ["H", "2i", 0.4986, 0.9274, 0.2545], ["H", "2i", 0.5175, 0.1046, 0.385], ["O", "2i", 0.1234, 0.9983, 0.1337], ["O", "2i", 0.2258, 0.1613, 0.8053], ["N", "2i", 0.0652, 0.5619, 0.2454], ["N", "2i", 0.3507, 0.9719, 0.249], ["N", "2i", 0.4389, 0.8391, 0.0929], ["N", "2i", 0.468, 0.3466, 0.6036]], "relaxed_in": "r²SCAN+rVV10", "starting_structure": "a measured one from the Crystallography Open Database"}, "values": {"sites": {"C1": {"Vzz_1e21_V_per_m2": 2.75, "asymmetry": 0.34}, "C2": {"Vzz_1e21_V_per_m2": 2.81, "asymmetry": 0.35}, "C3": {"Vzz_1e21_V_per_m2": 3.16, "asymmetry": 0.04}, "C4": {"Vzz_1e21_V_per_m2": -3.88, "asymmetry": 0.07}, "C5": {"Vzz_1e21_V_per_m2": -2.9, "asymmetry": 0.24}, "C6": {"Vzz_1e21_V_per_m2": -2.06, "asymmetry": 0.2}, "C7": {"Vzz_1e21_V_per_m2": 2.84, "asymmetry": 0.4}, "C8": {"Vzz_1e21_V_per_m2": 3.34, "asymmetry": 0.03}, "C9": {"Vzz_1e21_V_per_m2": 2.18, "asymmetry": 0.51}, "C10": {"Vzz_1e21_V_per_m2": 1.97, "asymmetry": 0.1}, "C11": {"Vzz_1e21_V_per_m2": -3.73, "asymmetry": 0.07}, "C12": {"Vzz_1e21_V_per_m2": 2.06, "asymmetry": 0.04}, "C13": {"Vzz_1e21_V_per_m2": -2.1, "asymmetry": 0.11}, "C14": {"Vzz_1e21_V_per_m2": -2.93, "asymmetry": 0.28}, "C15": {"Vzz_1e21_V_per_m2": 2.78, "asymmetry": 0.4}, "H1": {"Vzz_1e21_V_per_m2": 2.83, "asymmetry": 0.07, "isotope": "2H", "quadrupole_coupling_size_MHz": 0.196, "highest_NQR_line_MHz": 0.15}, "H2": {"Vzz_1e21_V_per_m2": 2.91, "asymmetry": 0.06, "isotope": "2H", "quadrupole_coupling_size_MHz": 0.201, "highest_NQR_line_MHz": 0.154}, "H3": {"Vzz_1e21_V_per_m2": 3.56, "asymmetry": 0.12, "isotope": "2H", "quadrupole_coupling_size_MHz": 0.246, "highest_NQR_line_MHz": 0.192}, "H4": {"Vzz_1e21_V_per_m2": 2.91, "asymmetry": 0.04, "isotope": "2H", "quadrupole_coupling_size_MHz": 0.201, "highest_NQR_line_MHz": 0.153}, "H5": {"Vzz_1e21_V_per_m2": 2.87, "asymmetry": 0.05, "isotope": "2H", "quadrupole_coupling_size_MHz": 0.199, "highest_NQR_line_MHz": 0.151}, "H6": {"Vzz_1e21_V_per_m2": 3.75, "asymmetry": 0.11, "isotope": "2H", "quadrupole_coupling_size_MHz": 0.259, "highest_NQR_line_MHz": 0.202}, "H7": {"Vzz_1e21_V_per_m2": 2.9, "asymmetry": 0.06, "isotope": "2H", "quadrupole_coupling_size_MHz": 0.201, "highest_NQR_line_MHz": 0.154}, "H8": {"Vzz_1e21_V_per_m2": 2.85, "asymmetry": 0.1, "isotope": "2H", "quadrupole_coupling_size_MHz": 0.197, "highest_NQR_line_MHz": 0.153}, "H9": {"Vzz_1e21_V_per_m2": 2.75, "asymmetry": 0.07, "isotope": "2H", "quadrupole_coupling_size_MHz": 0.19, "highest_NQR_line_MHz": 0.146}, "H10": {"Vzz_1e21_V_per_m2": 2.84, "asymmetry": 0.26, "isotope": "2H", "quadrupole_coupling_size_MHz": 0.196, "highest_NQR_line_MHz": 0.16}, "H11": {"Vzz_1e21_V_per_m2": 3.04, "asymmetry": 0.25, "isotope": "2H", "quadrupole_coupling_size_MHz": 0.21, "highest_NQR_line_MHz": 0.171}, "H12": {"Vzz_1e21_V_per_m2": 2.87, "asymmetry": 0.1, "isotope": "2H", "quadrupole_coupling_size_MHz": 0.198, "highest_NQR_line_MHz": 0.154}, "O1": {"Vzz_1e21_V_per_m2": -14.2, "asymmetry": 0.58, "isotope": "17O", "quadrupole_coupling_size_MHz": 8.81, "highest_NQR_line_MHz": 2.5}, "O2": {"Vzz_1e21_V_per_m2": -13.2, "asymmetry": 0.81, "isotope": "17O", "quadrupole_coupling_size_MHz": 8.16, "highest_NQR_line_MHz": 2.23}, "N1": {"Vzz_1e21_V_per_m2": -7.33, "asymmetry": 0.16, "Vzz_axis": "towards a neighbouring C", "isotope": "14N", "quadrupole_coupling_size_MHz": 3.62, "highest_NQR_line_MHz": 2.86}, "N2": {"Vzz_1e21_V_per_m2": -8.04, "asymmetry": 0.37, "Vzz_axis": "at 87° to the line to its nearest atom, an H", "isotope": "14N", "quadrupole_coupling_size_MHz": 3.97, "highest_NQR_line_MHz": 3.35}, "N3": {"Vzz_1e21_V_per_m2": -7.78, "asymmetry": 0.42, "Vzz_axis": "at 90° to the line to its nearest atom, an H", "isotope": "14N", "quadrupole_coupling_size_MHz": 3.85, "highest_NQR_line_MHz": 3.29}, "N4": {"Vzz_1e21_V_per_m2": -7.9, "asymmetry": 0.16, "Vzz_axis": "towards a neighbouring C", "isotope": "14N", "quadrupole_coupling_size_MHz": 3.91, "highest_NQR_line_MHz": 3.08}}}, "ground_state": {"method": "r²SCAN+rVV10", "program": "dft", "energy_above_hull_meV_per_atom": 215, "magnetic_order": "none"}, "notes_on_the_results": {"notes": ["By Löwdin's projections, N2's p orbital along the axis of Vzz holds 1.61 electrons, and the two across it 1.24 each on average; N3's p orbital along the axis of Vzz holds 1.61 electrons, and the two across it 1.24 each on average; N4's p orbital along the axis of Vzz holds 1.49 electrons, and the two across it 1.12 each on average. These counts move charge from anions to cations, so they compare only between sites with like neighbours, and to about 0.03 electron. In our tests such counts followed large changes of a gradient, but not always those of about 10%.", "Where the asymmetry is near 1, Vzz's sign and axis say little.", "The remaining notes are on the crystal's structure and ground state.", "Its volume ends 6% smaller than in the measured structure from which it began. The calculation leaves out thermal and zero-point expansion."]}, "run_times": {"this_property": ["r²SCAN+rVV10 single point with electric field gradients (66 atoms, 72 k-points): 34 s on 16 vCPUs (Intel Xeon).", "r²SCAN+rVV10 single point (66 atoms, 72 k-points): 89 s on 16 vCPUs (Intel Xeon).", "Together these used 33 vCPU-minutes."]}}